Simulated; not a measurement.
{"formula": "NbW3Te6Se2", "space_group": "Pmm2", "property": "relaxed structure and formation energy", "method": {"name": "r²SCAN+rVV10", "program": "our DFT code", "known_error": "On layered crystals in our tests, it missed measured formation enthalpies by 0.08 eV per atom and volumes by 1.9% on average. Its competing phases and elements may have used any of our builds. Put on one zero, their energies agreed within 0.13 meV per atom in nine of ten, but about one magnetic run in fifty ended in another state."}, "notes": ["A learned potential took the relaxation's first steps, and DFT finished it. No distortion of lower symmetry was looked for, except any that an order of spins or orbitals brings, so the crystal may be unstable against one.", "The values with spin–orbit coupling rest on a further run, with no atom moved. All the others leave it out. In our tests on six compounds, our DFT code and VASP differed by 0.01 eV per atom on average in the coupling's effect on the formation energy.", "The hull is built from a list of measured and predicted phases of these elements, in the same method. Most of those were relaxed by a learned potential and then loosely by DFT, which in a few left the potential's cell as it was.", "In our tests the cohesive energies of 22 transition metals missed by 0.4 eV per atom on average, and a compound carries its elements' errors in proportion.", "The states at the Fermi level are averaged over about 0.1 eV.", "A label such as W1 counts that element's sites, in the structure's order.", "The formation energy is relative to bcc Nb, bcc W, trigonal Te and trigonal Se.", "Our list of phases has no other structure of this formula, so none was compared."], "values": {"formation_energy_eV_per_atom": -0.303, "energy_above_hull_meV_per_atom": 44, "cohesive_energy_eV_per_atom": 4.67, "band_gap_eV": 0.0, "states_at_fermi_level_per_eV_per_atom": 0.3, "unenhanced_sommerfeld_coefficient_mJ_per_K2_per_mol_of_atoms": 0.7, "density_g_per_cm3": 8.75, "volume_Å3_per_atom": 24.79, "magnetic_order": "none", "formation_energy_with_spin_orbit_eV_per_atom": -0.283, "band_gap_with_spin_orbit_eV": 0.0, "states_at_fermi_level_with_spin_orbit_per_eV_per_atom": 0.28, "dimensions_of_bonding": 2, "is_polar": true, "nearest_neighbours_Å": {"Nb–Se": 2.56, "W–Se": 2.57, "W–Te": 2.72}, "neighbours": {"Nb": "2 Se at 2.56 Å, 4 Te at 2.78 Å, 2 W at 3.31 Å and 2 Nb at 3.52 Å [NbSe₂Te₄ trigonal prism]", "W1 and W3": "6 Te at 2.72 Å and 6 W at 3.51 to 3.53 Å [WTe₆ trigonal prism]", "W2": "4 Se at 2.57 Å, 2 Te at 2.76 Å, 2 Nb at 3.31 Å and 2 W at 3.52 Å [WSe₄Te₂ trigonal prism]", "Te1 and Te3": "3 W at 2.72 Å", "Te2": "1 W at 2.76 Å and 2 Nb at 2.78 Å", "Se": "1 Nb at 2.56 Å and 2 W at 2.57 Å"}, "lowest_mixture_of_other_formulas": [{"formula": "WTe2", "space_group": "Pmn2_1", "share_of_atoms": 0.5, "formation_energy_eV_per_atom": -0.115, "structure_is_from": "the Materials Project"}, {"formula": "NbTe2", "space_group": "C2/m", "share_of_atoms": 0.25, "formation_energy_eV_per_atom": -0.547, "structure_is_from": "the Materials Project"}, {"formula": "WSe2", "space_group": "P6_3/mmc", "share_of_atoms": 0.25, "formation_energy_eV_per_atom": -0.614, "structure_is_from": "the Materials Project"}], "energy_above_that_mixture_meV_per_atom": 44}, "structure": {"cell": {"a": 3.52, "b": 13.845, "c": 6.104}, "sites": [["Nb", "1a", 0, 0, 0], ["W", "1b", 0, 0.5, 0.3052], ["W", "1c", 0.5, 0, 0.46], ["W", "1d", 0.5, 0.5, 0.8036], ["Te", "2g", 0, 0.3698, 0.9716], ["Te", "2h", 0.5, 0.1291, 0.8044], ["Te", "2h", 0.5, 0.3693, 0.4707], ["Se", "2g", 0, 0.12, 0.3199]], "relaxed_in": "r²SCAN+rVV10", "before_relaxation": {"source": "a calculated one, made by putting other elements into a structure from the Materials Project or the Crystallography Open Database and relaxing it with the learned potential PET-OMat", "space_group": "Pmm2", "cell": {"a": 3.509, "b": 14.812, "c": 6.137}, "sites": [["Nb", "1a", 0, 0, 0], ["W", "1b", 0, 0.5, 0.3129], ["W", "1c", 0.5, 0, 0.4871], ["W", "1d", 0.5, 0.5, 0.8119], ["Te", "2g", 0, 0.3767, 0.9799], ["Te", "2h", 0.5, 0.1266, 0.8188], ["Te", "2h", 0.5, 0.3764, 0.4795], ["Se", "2g", 0, 0.1105, 0.3323]]}}, "notes_on_the_results": {"notes": ["Through its 4 Te and 2 Se, Nb shares edges with 2 Nb and 4 W. Through their 6 Te, W1 and W3 each share edges with 6 W. Through its 2 Te and 4 Se, W2 shares edges with 4 Nb and 2 W.", "The strongest bonds, judged by their lengths, form layers, and the shortest contact between those is Te–Te at 3.90 Å.", "No lower state came from starting with parallel or opposed spins.", "Its Fermi level lies about 0.5 eV below a gap of about 0.8 eV, with 1 hole between them for every 12 atoms."]}, "run_times": {"relaxation_and_ground_state": ["Our DFT code, r²SCAN+rVV10 single point, 5 runs (12 atoms): from 12 s (150 k-points, light settings) to 35 s (112 k-points, spin-polarised, light settings) on 4 vCPUs, summing to 2.1 min.", "Our DFT code, r²SCAN+rVV10 single point, 7 runs (spin-polarised, light settings): from 15 s (12 atoms, 112 k-points) to 68 s (24 atoms, 56 k-points) on 16 vCPUs, summing to 4.8 min.", "Our DFT code, r²SCAN+rVV10 relaxation, 2 runs (12 atoms): 35 s (294 k-points, 4 steps) and 38 s (140 k-points, 9 steps) on 16 vCPUs (AMD EPYC).", "Our DFT code, r²SCAN+rVV10 single point with band energies (12 atoms, 160 k-points, bands at 156 k-points): 4 s on one H100 GPU.", "Our DFT code, r²SCAN+rVV10 single point with density of states (12 atoms, 64 k-points, 512-point k-mesh for the density of states): 35 s on 4 vCPUs (AMD EPYC 9R45).", "Our DFT code, r²SCAN+rVV10+SOC single point with density of states (12 atoms, 64 k-points, 512-point k-mesh for the density of states): 55 s on 16 vCPUs (AMD EPYC).", "Together these used 2.0 vCPU-hours and 4 s of an H100."]}}